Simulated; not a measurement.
{"formula": "GaAs", "space_group": "F-43m", "property": "point defect", "of": {"defect": "interstitial Na"}, "method": {"name": "r²SCAN supercell at one k-point, searched from several starting structures in PBEsol, corrected for its size, and set against HSE06's band edges, with the energies of the states that are stable or nearly so from a larger supercell of 128 atoms", "program": "VASP 6.6.1, with our DFT code for the band edges and the permittivity, and pydefect 0.10.1 for the correction", "known_error": "This sort of defect wasn't checked systematically, but donors' levels deeper than 0.1 eV were 0.4 eV from measured ones on average, and anion vacancies' 0.6 eV; formation energies were 0.5 eV off for Schottky and Frenkel pairs, nearly all in halides, and a like calculation of neutral oxygen vacancies was 0.8 eV off; those tests had no larger supercell."}, "notes": ["Charges from +1 to −1 were calculated, in a supercell of 54 atoms whose images lie 12.0 Å apart. There, at one mean-value k-point, away from Γ, VASP relaxed eight defect structures with PBEsol, and then, with r²SCAN, the best at each charge that the defect held. A relaxation stops, often at its first step in the second functional, once it is predicted to gain under 4 meV more in the first or 8 meV in the second, and that gain is counted. One that runs out of steps may have up to 50 meV left. The size correction (after Kumagai and Oba) uses a static permittivity of 13.6.", "Only its likeliest places were calculated, so a lower one may have been missed. Only the nearest neighbours are listed, so longer bonds may be left out."], "caution": "Some of these results are doubtful; see the notes after them.", "values": {"host_band_gap_eV": 1.35, "stable_charges": [1, 0], "transition_levels": [{"charges": "+1/0", "above_valence_band_eV": 1.35, "below_conduction_band_eV": 0.01, "kind": "shallow donor"}], "formation_energy_with_fermi_level_at_valence_band_top_eV": {"+1": 0.53, "0": 1.88}, "formation_energy_with_fermi_level_in_mid_gap_eV": 1.21, "growth_for_these_energies": {"favours_the_defect": "most", "chemical_potentials_from_elements_at_0_K_eV": {"Na": -0.61}, "in_equilibrium_with": ["solid NaGaAs (structure by analogy)"]}}, "structure": {"cell": {"a": 5.666}, "sites": [["Ga", "4a", 0, 0, 0], ["As", "4c", 0.25, 0.25, 0.25]], "relaxed_in": "r²SCAN", "starting_structure": "a measured one from the Crystallography Open Database"}, "ground_state": {"method": "r²SCAN", "program": "our DFT code", "energy_above_hull_meV_per_atom": 0, "magnetic_order": "none"}, "notes_on_the_results": {"notes": ["Aligned by the mean electrostatic potential, HSE06's valence-band top lies 0.16 eV below r²SCAN's, and its conduction-band bottom 0.25 eV above r²SCAN's, whose gap is 0.94 eV with the supercell's settings. Unless it is said below, a deep level stays put while those edges move, so its depth changes by that edge's shift.", "With r²SCAN, VASP also relaxed the states that are stable or nearly so in a larger supercell, of 128 atoms whose images lie 16.0 Å apart, and corrected them likewise. That changed their energies by −0.02 eV at +1. The results include those changes, while the structures and any other state's energy are the first cell's. Counting from the valence-band top, the first cell alone gave (+1/0) shallow, under 0.01 eV from the conduction-band bottom by a hydrogen-like model.", "The level (+1/0) is shallow: no deeper state of its electron was found by a search that began in PBEsol, and a hydrogen-like model with a calculated band mass of 0.072 free-electron masses binds it by under 0.01 eV.", "At a charge of +1, it has 4 Ga at 2.63 Å and 6 As at 2.85 Å.", "From its element at 0 K, whatever else that would form, it costs 0.61 eV less.", "With the Fermi level at the valence-band top, the formation energy is 5.13 eV at a charge of −1. By these runs that charge is never stable, and in a larger cell the defect may not keep it.", "The functionals r²SCAN and HSE06 agree that this defect can turn positive (a donor level), and that it is stable at a charge of +1 and 0. A level counts here however deep it is, and needn't dope the crystal. The one level that can be compared is (+1/0): r²SCAN and HSE06 make it shallow by the same hydrogen-like model, and differ by under 1% of the gap. These results aren't independent: the hybrid starts from r²SCAN's structures and spins and tries no other charge, and r²SCAN takes HSE06's band edges. The defect wasn't calculated in DD-RSH-CAM.", "Across a series of dopants between the atoms in this crystal, r²SCAN, HSE06 and DD-RSH-CAM mostly agree on the trend of the levels that all three give as values. Among 16 dopants, 66 pairs of those levels have the same charges and lie at least 5% of the gap apart in some functional, and all three put 65 of these pairs in the same order. That leaves out any level that one of them doesn't settle, on which they may agree less. On whether a dopant can turn positive, negative, both or neither anywhere in the gap, they agree for 18 of the 18 whose stable charges all three give.", "The remaining notes are on the crystal's structure and ground state.", "At its size, the gap in r²SCAN is typically 20 to 40% too narrow, by our tests, and can be under half the real one."]}, "run_times": {"this_property": ["Our DFT code, r²SCAN single point (2 atoms, 6×6×6 k-mesh): 3 s on 4 vCPUs (AMD EPYC).", "Our DFT code, HSE06 single point with band energies (2 atoms, 7×7×7 k-mesh, bands at 1 k-point): 8 s on 16 vCPUs (AMD EPYC).", "Our DFT code, r²SCAN single point with band energies (2 atoms, 7×7×7 k-mesh, bands at 4 k-points): 4 s on 4 vCPUs (AMD EPYC).", "Our DFT code, r²SCAN DFPT Γ-point phonons, permittivity and Born charges with their ground state (2 atoms, 8×8×8 k-mesh, further k-points of its own for the field's response): 16 s on 4 vCPUs (Intel Xeon).", "pydefect, finite-size charge corrections, 10 runs: 2 to 4 s each on 4 vCPUs (Intel Xeon), summing to 29 s.", "Its runs, timed or not, include those on the perfect crystal, and any on an element, but not those behind its hull of competing phases."]}}